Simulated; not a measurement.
{"material": "amorphous Ba₀.₇Sc₀.₃O₁.₁₅ on 4H-SiC", "family": "amorphous insulators on GaN and silicon carbide", "design": {"channel": "4H-SiC", "host": "Ba", "guest": "Sc", "share": 0.3, "nitrogen": 0}, "what": "one cell of amorphous Ba₀.₇Sc₀.₃O₁.₁₅", "formula": "Ba32Sc14O53", "method": "Quenched from the melt with the learned potential PET-MAD, which also gave the vibrations, and relaxed with its cell in r²SCAN (our DFT code). The gap with vibrations is from one snapshot, so its difference from the gap at rest is noisy. A gap is at Γ. It passes over one filled level for every 20 anions, and up to as many empty ones that are spread over fewer than ten atoms. Our DFT code is version 0.2.0, and VASP is version 6.6.1, in our patched build r10. PET-MAD gives forces in two ways, as the gradient of its energy and by a quicker direct prediction, which needn't agree with it. This cell was quenched with the gradient, and the glasses in the method's own check against measurements with the direct forces. The optical permittivity is from r²SCAN in VASP.", "check_against_measurements": {"summary": "Barriers for holes were compared with 18 photoemission values from three groups, mostly of simple oxides on GaN. A change of insulator within one group's values was 0.63 eV off, against 1.03 eV for predicting no change, but among the metal oxides alone it was hardly better than predicting no change. Barriers for electrons failed the same check (1.6 eV off, no better than no change), and oxynitrides, the interface's own dipole and the other properties are unchecked.", "properties": {"barrier for holes": {"bar": "missed, with an error in a change of 0.63 eV, where 0.5 was allowed and predicting no change gives 1.03", "least_change_taken_as_resolved": "0.65 eV"}}, "failed": {"barrier for electrons": "an error in a change of 1.63 eV, against a bar of 0.50 and 1.60 for predicting no change"}}, "known_limit": "Against 12 measured cases on GaN and SiC, ten of this method's conduction edges were within about 0.8 eV, as often high as low. MgO's was about 3 eV too low, and that of an oxide of Al and Ti 1.5 eV too high. So a change in the barrier for electrons between insulators was no better than predicting none.", "caveats": ["By our own rule, a cell is partly crystallised if its cations' strongest Bragg peak is over half a perfect crystal's. Glassy ones have 0.15 to 0.4 of it, and some lie between.", "The hybrid's gaps of these glasses can miss those of real films by about 2 eV either way. Silica's is 9.9 eV against a measured 8.9 (Afanas'ev and Stesmans, 2000), and MgO's barriers on GaN are 2.3 eV for holes and 0.1 for electrons, against a measured 1.2 and 2.8 (Supardan and colleagues, 2019)."], "quench_ps": 14.1, "partly_crystallised": false, "density_g_cm3": 4.669, "optical_permittivity_zz": 3.442, "gap_ev": {"r2scan": 2.942, "hse06": 3.837, "dielectric_dependent_pbe0": 4.897, "dielectric_dependent_pbe0_with_vibrations": 4.683}, "cations": {"Ba": {"anions_around": 5.188, "median_bond_angstrom": 2.681}, "Sc": {"anions_around": 4.357, "median_bond_angstrom": 2.003}}, "largest_force_left_ev_angstrom": 0.032, "structure_from_learned_potential": {"lattice_angstrom": [[12.781, 0.0, 0.0], [0.0, 12.781, 0.0], [0.0, 0.0, 12.781]], "sites_fractional": [["O", 0.8196, 0.1651, 0.2897], ["Ba", 0.5612, 0.303, 0.9062], ["O", 0.5029, 0.841, 0.5964], ["O", 0.9278, 0.6881, 0.4086], ["Ba", 0.296, 0.6663, 0.2076], ["Ba", 0.3076, 0.965, 0.2302], ["O", 0.3371, 0.4991, 0.602], ["Ba", 0.8561, 0.2339, 0.7821], ["O", 0.3364, 0.0117, 0.7094], ["O", 0.7309, 0.1822, 0.9705], ["Ba", 0.3013, 0.845, 0.5804], ["O", 0.4579, 0.8096, 0.2617], ["Sc", 0.0331, 0.4428, 0.793], ["O", 0.9964, 0.3215, 0.1825], ["O", 0.1804, 0.1564, 0.8852], ["Ba", 0.2043, 0.1061, 0.5267], ["Ba", 0.04, 0.6418, 0.9616], ["Ba", 0.8958, 0.0051, 0.6005], ["O", 0.0966, 0.9487, 0.589], ["Ba", 0.5271, 0.9299, 0.4217], ["O", 0.4302, 0.3396, 0.2814], ["O", 0.6391, 0.5005, 0.5472], ["Sc", 0.2044, 0.2746, 0.7924], ["Ba", 0.8086, 0.3832, 0.101], ["O", 0.4752, 0.4896, 0.7841], ["O", 0.4649, 0.7846, 0.9519], ["Sc", 0.8172, 0.7883, 0.4373], ["O", 0.0478, 0.2952, 0.7455], ["O", 0.6983, 0.9362, 0.9612], ["Sc", 0.6117, 0.4644, 0.6994], ["Sc", 0.5716, 0.7065, 0.2748], ["O", 0.17, 0.8139, 0.2368], ["Ba", 0.2857, 0.5961, 0.7737], ["O", 0.7128, 0.3822, 0.7849], ["O", 0.9342, 0.58, 0.7966], ["O", 0.5022, 0.4401, 0.0516], ["Sc", 0.7937, 0.6619, 0.1023], ["O", 0.8692, 0.2061, 0.5863], ["O", 0.683, 0.5935, 0.7713], ["Ba", 0.4861, 0.8954, 0.7805], ["Ba", 0.8108, 0.0485, 0.1072], ["Ba", 0.9981, 0.6995, 0.6482], ["Ba", 0.2247, 0.3273, 0.2858], ["O", 0.8204, 0.7969, 0.592], ["O", 0.1768, 0.6923, 0.5226], ["O", 0.8622, 0.9332, 0.4033], ["Ba", 0.5626, 0.6087, 0.9476], ["O", 0.3374, 0.0018, 0.4266], ["Ba", 0.0677, 0.8886, 0.0712], ["Ba", 0.0337, 0.3284, 0.5451], ["O", 0.9158, 0.3973, 0.9002], ["O", 0.5185, 0.3293, 0.6365], ["Sc", 0.3125, 0.7885, 0.9422], ["Sc", 0.1974, 0.5402, 0.5399], ["O", 0.2579, 0.6491, 0.9877], ["O", 0.6628, 0.9922, 0.2528], ["O", 0.5495, 0.0969, 0.8217], ["Ba", 0.465, 0.4495, 0.4577], ["Ba", 0.5561, 0.9015, 0.0935], ["O", 0.097, 0.5136, 0.6569], ["O", 0.8107, 0.0253, 0.7835], ["O", 0.1631, 0.4519, 0.4224], ["Ba", 0.5555, 0.1794, 0.2451], ["O", 0.2739, 0.2685, 0.6484], ["O", 0.6591, 0.3836, 0.246], ["Sc", 0.7562, 0.0431, 0.3605], ["O", 0.7608, 0.561, 0.986], ["Ba", 0.4746, 0.1288, 0.6374], ["Sc", 0.523, 0.439, 0.2053], ["O", 0.0823, 0.207, 0.3867], ["Sc", 0.6926, 0.0623, 0.8768], ["O", 0.4401, 0.0799, 0.1275], ["O", 0.4982, 0.5711, 0.2901], ["Sc", 0.8028, 0.509, 0.8456], ["Ba", 0.8365, 0.8283, 0.8578], ["O", 0.9944, 0.0604, 0.0659], ["Ba", 0.0294, 0.5283, 0.2848], ["O", 0.6722, 0.7328, 0.3954], ["Ba", 0.0394, 0.2323, 0.0053], ["O", 0.2035, 0.4928, 0.1807], ["O", 0.2588, 0.9214, 0.9985], ["O", 0.2985, 0.7898, 0.7867], ["O", 0.8529, 0.5558, 0.1934], ["O", 0.6472, 0.7073, 0.1402], ["Ba", 0.6413, 0.7029, 0.6054], ["Ba", 0.3605, 0.0959, 0.9411], ["Ba", 0.074, 0.8311, 0.4048], ["Ba", 0.2985, 0.4484, 0.0148], ["O", 0.8995, 0.7595, 0.0469], ["Ba", 0.7289, 0.2801, 0.4929], ["Sc", 0.3875, 0.3749, 0.7012], ["O", 0.6468, 0.0984, 0.4587], ["O", 0.0344, 0.8027, 0.8496], ["O", 0.3604, 0.301, 0.8442], ["Sc", 0.9519, 0.252, 0.3113], ["Ba", 0.7619, 0.5243, 0.3702], ["O", 0.8991, 0.375, 0.3941], ["Ba", 0.1532, 0.962, 0.7941], ["O", 0.168, 0.4296, 0.8657]]}, "structure_after_r2scan": {"lattice_angstrom": [[12.673, 0.271, -0.081], [0.271, 12.818, -0.154], [-0.081, -0.154, 12.864]], "sites_fractional": [["O", 0.8261, 0.158, 0.291], ["Ba", 0.565, 0.3047, 0.8989], ["O", 0.5067, 0.8467, 0.5976], ["O", 0.9331, 0.6822, 0.4056], ["Ba", 0.2956, 0.6605, 0.2023], ["Ba", 0.3054, 0.9644, 0.2361], ["O", 0.3316, 0.4937, 0.6023], ["Ba", 0.8621, 0.2336, 0.7824], ["O", 0.3317, 0.0126, 0.7211], ["O", 0.7354, 0.1868, 0.9646], ["Ba", 0.3009, 0.8492, 0.5857], ["O", 0.4574, 0.8155, 0.263], ["Sc", 0.0314, 0.4446, 0.7871], ["O", 0.987, 0.3231, 0.1827], ["O", 0.1851, 0.1657, 0.8902], ["Ba", 0.1945, 0.1059, 0.527], ["Ba", 0.0488, 0.633, 0.9673], ["Ba", 0.893, 0.0021, 0.5998], ["O", 0.096, 0.9466, 0.591], ["Ba", 0.5308, 0.9316, 0.4259], ["O", 0.4256, 0.3455, 0.2815], ["O", 0.6359, 0.5019, 0.5492], ["Sc", 0.2085, 0.2753, 0.7908], ["Ba", 0.7975, 0.3832, 0.0975], ["O", 0.4709, 0.489, 0.7862], ["O", 0.4703, 0.7925, 0.9522], ["Sc", 0.8187, 0.7824, 0.4354], ["O", 0.0522, 0.296, 0.7395], ["O", 0.7017, 0.9411, 0.9618], ["Sc", 0.6086, 0.4667, 0.6996], ["Sc", 0.5701, 0.7074, 0.274], ["O", 0.1707, 0.813, 0.2365], ["Ba", 0.2794, 0.6012, 0.7704], ["O", 0.7172, 0.3851, 0.7808], ["O", 0.9314, 0.5847, 0.7991], ["O", 0.507, 0.4361, 0.0529], ["Sc", 0.7901, 0.6595, 0.1016], ["O", 0.8724, 0.204, 0.5877], ["O", 0.6755, 0.5958, 0.773], ["Ba", 0.4909, 0.8966, 0.7846], ["Ba", 0.8131, 0.058, 0.1042], ["Ba", 0.0015, 0.7043, 0.6555], ["Ba", 0.2218, 0.3274, 0.2775], ["O", 0.8236, 0.7939, 0.5893], ["O", 0.1788, 0.6915, 0.5343], ["O", 0.865, 0.9241, 0.4038], ["Ba", 0.5561, 0.6084, 0.9482], ["O", 0.3378, 0.0025, 0.4363], ["Ba", 0.0684, 0.8859, 0.0691], ["Ba", 0.0303, 0.3323, 0.5411], ["O", 0.9196, 0.4, 0.8962], ["O", 0.5207, 0.3311, 0.6358], ["Sc", 0.317, 0.7915, 0.9426], ["Sc", 0.1918, 0.5382, 0.5386], ["O", 0.2737, 0.6496, 0.9864], ["O", 0.6708, 0.9935, 0.2453], ["O", 0.5503, 0.0973, 0.8228], ["Ba", 0.4625, 0.453, 0.4578], ["Ba", 0.5606, 0.9036, 0.0967], ["O", 0.0885, 0.5116, 0.6499], ["O", 0.816, 0.0219, 0.7832], ["O", 0.1628, 0.4531, 0.4163], ["Ba", 0.5538, 0.1785, 0.2539], ["O", 0.2804, 0.2627, 0.6481], ["O", 0.6566, 0.3772, 0.251], ["Sc", 0.762, 0.0388, 0.3565], ["O", 0.7555, 0.5583, 0.9863], ["Ba", 0.4599, 0.1286, 0.6435], ["Sc", 0.5207, 0.437, 0.2065], ["O", 0.0861, 0.2096, 0.3806], ["Sc", 0.697, 0.0629, 0.8747], ["O", 0.4337, 0.0807, 0.1384], ["O", 0.4981, 0.5734, 0.2876], ["Sc", 0.8019, 0.5114, 0.8452], ["Ba", 0.8416, 0.8233, 0.8641], ["O", 0.9965, 0.0621, 0.0544], ["Ba", 0.0216, 0.5259, 0.2797], ["O", 0.6715, 0.7326, 0.3951], ["Ba", 0.038, 0.2375, 0.0054], ["O", 0.1944, 0.4937, 0.1664], ["O", 0.2577, 0.9248, 0.9995], ["O", 0.3031, 0.7923, 0.7885], ["O", 0.8396, 0.5521, 0.1953], ["O", 0.6432, 0.7096, 0.1398], ["Ba", 0.6474, 0.7034, 0.6066], ["Ba", 0.3633, 0.0959, 0.9473], ["Ba", 0.0743, 0.8251, 0.4067], ["Ba", 0.3034, 0.4435, 0.0066], ["O", 0.9012, 0.7487, 0.0495], ["Ba", 0.7257, 0.2777, 0.4964], ["Sc", 0.3873, 0.3757, 0.7002], ["O", 0.6496, 0.0983, 0.451], ["O", 0.0438, 0.7978, 0.8601], ["O", 0.3638, 0.3012, 0.8424], ["Sc", 0.9496, 0.2515, 0.3092], ["Ba", 0.7537, 0.5193, 0.37], ["O", 0.8928, 0.3718, 0.3969], ["Ba", 0.1519, 0.965, 0.8017], ["O", 0.1699, 0.4364, 0.8569]]}, "run_times": ["r²SCAN and HSE06 on the channel's crystal in our DFT code (8 atoms): 8 s on 16 vCPUs (Intel Xeon).", "melt and quench of the insulator on the channel with PET-MAD, 10 runs (266 atoms): 662 to 1,592 s each on 16 vCPUs (AMD EPYC, Intel Xeon).", "r²SCAN relaxation of the stack in our DFT code, 10 runs (362 atoms): 300 to 549 s each on 16 vCPUs (AMD EPYC, Intel Xeon).", "melt, quench and vibrations of the glass with PET-MAD, on its energy's gradient, 6 runs (99 atoms): 2,671 to 3,011 s each on 4 vCPUs (AMD EPYC).", "r²SCAN relaxation of the glass in our DFT code, 6 runs (99 atoms): 139 to 672 s each on 16 vCPUs (AMD EPYC, Intel Xeon).", "levels of the glass in our DFT code, once with HSE06 and twice with dielectric-dependent PBE0, 6 runs (99 atoms): 360 to 432 s each on 16 vCPUs (AMD EPYC)."]}